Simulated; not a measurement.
{"formula": "NiFe2O4", "space_group": "Imma", "property": "the elastic constants, and the bulk, shear and Young's moduli", "method": {"name": "small strains, starting from the crystal as relaxed in LDA", "program": "our DFT code", "run_in": "LDA", "as_run": ["Our DFT code strained the relaxed crystal, in LDA."], "by_quantity": ["elastic constant C₁₁, elastic constant C₁₂, elastic constant C₁₃, elastic constant C₃₃, elastic constant C₄₄, elastic constant C₆₆: LDA; in the model cell's axes, which needn't be the real crystal's"], "in_general": "The cell is strained slightly along each independent direction, its atoms are relaxed, and the elastic constants are read from the stresses, in the ground state's own method and magnetic order. The moduli are Hill's means for a dense polycrystal at 0 K. They say how a perfect crystal gives at first, and nothing of when it yields or breaks. Our DFT code, VASP or ABINIT gives the forces and stresses, and our own scripts fit the constants to them. Outside our DFT code they also relax the atoms, and they correct VASP's stress for its cutoff.", "caveats": ["The ground state's runs didn't search the filling of the open d or f shell, so a state of lower energy, perhaps with a gap, may have been missed.", "The real crystal is a cubic inverse spinel, with Ni and Fe mixed on the octahedral sites. This is an ordered model of it, in Imma, whose a and b axes lie at 45° to the cube's."]}, "notes": ["Our DFT code strained the relaxed crystal, in LDA."], "values": {"bulk_modulus_in_GPa": 233, "shear_modulus_in_GPa": 67, "Young's_modulus_in_GPa": 182}, "structure": {"cell": {"a": 5.581, "b": 5.667, "c": 8.065}, "sites": [["Ni", "4a", 0, 0, 0], ["Fe", "4c", 0.25, 0.25, 0.25], ["Fe", "4e", 0, 0.25, 0.6181], ["O", "8h", 0, 0.0226, 0.244], ["O", "8i", 0.2348, 0.25, 0.0159]], "relaxed_in": "LDA", "starting_structure": "a calculated one from the Materials Project"}, "notes_on_the_results": {"notes": ["Elastic constants in GPa (atoms relaxed under strains of about 2%, x along a and y in the plane of a and b): C₁₁ = 336, C₁₂ = 181, C₁₃ = 188, C₂₂ = 318, C₂₃ = 199, C₃₃ = 308, C₄₄ = 71.9, C₅₅ = 73.0, C₆₆ = 59.0.", "A polycrystal, by Hill's mean: bulk modulus 233 GPa, shear modulus 66.5 GPa, Young's modulus 182 GPa, Poisson's ratio 0.37."]}, "run_times": {"this_calculation": ["Our DFT code, LDA relaxation in a fixed cell for the elastic constants, 7 runs (14 atoms, 12×12×12 k-mesh, spin-polarised): from 2.0 min (2 steps) to 9.2 min (6 steps) on 16 vCPUs, summing to 47 min."]}}